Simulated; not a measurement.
{"formula": "Hf2(CN2)N2", "space_group": "P-3m1", "property": "point defect", "of": {"defect": "Ni on Hf's site"}, "method": {"name": "r²SCAN supercell at one k-point, searched from several starting structures in PBEsol, relaxed in VASP, given its energies by single points in our DFT code, corrected for its size, and set against HSE06's band edges", "program": "VASP 6.6.1 for the supercells' structures, with our DFT code for their energies, our DFT code for the band edges and the permittivity, and pydefect 0.10.1 for the correction", "known_error": "Twenty-nine levels of Ti to Cu, nearly all in tetrahedral semiconductors, were 0.2 eV from measured ones on average, but both in gaps of over 3.5 eV were 0.8 too high; formation energies were 0.5 eV off for Schottky and Frenkel pairs, nearly all in halides, and a like calculation of neutral oxygen vacancies was 0.8 eV off. All those tests but the oxygen vacancies' had VASP's energies for the supercells, and not our DFT code's. The cells weren't relaxed again in our DFT code, which would usually change the energies only slightly. A capture's relaxation and emission peak are more sensitive to that."}, "notes": ["Charges from +2 to −4 were calculated, in a supercell of 63 atoms whose images lie 10.1 Å apart. There, at one mean-value k-point, away from Γ, VASP relaxed 38 defect structures with PBEsol, and then, with r²SCAN, the best at each charge that the defect held. A relaxation stops, often at its first step in the second functional, once it is predicted to gain under 4 meV more in the first or 8 meV in the second, and that gain is counted. One that runs out of steps may have up to 50 meV left. The size correction (after Kumagai and Oba) uses a static permittivity of 16.9 to 18.3 by axis.", "The remaining notes are on the crystal's structure and ground state.", "The gap in r²SCAN is typically 20 to 30% too narrow, by our tests."], "caution": "Some of these results are doubtful; see the notes after them.", "structure": {"cell": {"a": 3.515, "c": 8.04}, "sites": [["Hf", "2d", "1/3", "2/3", 0.3358], ["C", "1a", 0, 0, 0], ["N", "2c", 0, 0, 0.1524], ["N", "2d", "1/3", "2/3", 0.6057]], "relaxed_in": "r²SCAN", "starting_structure": "a calculated one, made by putting other elements into a structure from the Materials Project or the Crystallography Open Database and relaxing it with the learned potential PET-OMat"}, "values": {"host_band_gap_eV": 3.54, "stable_charges": [2, 1, 0, -1, -2, -3, -4], "transition_levels": [{"charges": "+2/+1", "above_valence_band_eV": 0.25, "below_conduction_band_eV": 3.29}, {"charges": "+1/0", "above_valence_band_eV": 0.42, "below_conduction_band_eV": 3.13}, {"charges": "0/-1", "above_valence_band_eV": 1.08, "below_conduction_band_eV": 2.47}, {"charges": "-1/-2", "above_valence_band_eV": 1.54, "below_conduction_band_eV": 2.0}, {"charges": "-2/-3", "above_valence_band_eV": 3.0, "below_conduction_band_eV": 0.54}, {"charges": "-3/-4", "above_valence_band_eV": 3.49, "below_conduction_band_eV": 0.05}], "formation_energy_with_fermi_level_at_valence_band_top_eV": {"+2": 3.0, "+1": 3.25, "0": 3.67, "-1": 4.74, "-2": 6.28, "-3": 9.28, "-4": 12.77}, "formation_energy_with_fermi_level_in_mid_gap_eV": 2.74, "growth_for_these_energies": {"chemical_potentials_from_elements_at_0_K_eV": {"Ni": 0.0, "Hf": -4.06}, "in_equilibrium_with": ["elemental C", "elemental Ni", "solid Hf₃N₄ from the Materials Project"]}, "unpaired_electrons": {"+2": 0, "+1": 1, "0": 2, "-1": null, "-2": 2, "-3": 1, "-4": 0}, "capture_of_a_carrier": {"charge_before": -1, "captures": "electron", "zero_phonon_line_eV": 2.0, "relaxation_energy_eV": 0.56, "mean_phonon_energy_meV": 72, "huang_rhys_factor": null, "classical_barrier_to_nonradiative_capture_eV": null, "emission_peak_if_radiative_eV": 1.45, "emission_width_at_300_K_eV": 0.5}}, "ground_state": {"method": "r²SCAN", "program": "our DFT code", "energy_above_hull_meV_per_atom": 0, "magnetic_order": "none"}, "notes_on_the_results": {"notes": ["Aligned by the mean electrostatic potential, HSE06's valence-band top lies 0.42 eV below r²SCAN's, and its conduction-band bottom 0.32 eV above r²SCAN's, whose gap is 2.81 eV with the supercell's settings. These values leave out spin–orbit coupling, which hardly changes the ground state's gap. Unless it is said below, a deep level stays put while those edges move, so its depth changes by that edge's shift.", "The formation energies and levels are from single points in our DFT code with r²SCAN, at the same k-point, on the structures that VASP relaxed: the perfect cell's and the defect's at charges of +2, +1, 0, −1, −2, −3 and −4. The elements' energies are our DFT code's too, as the chemical potentials are. The structures, the spins, the orbitals that decide which states count and the relaxation that follows a capture are VASP's. So are r²SCAN's own gap and band edges above.", "At a charge of −2, with two unpaired electrons and 81% of the atoms' spin on one Ni, it has 4 N at 1.98 to 2.03 Å, where Hf had 7 N at 2.08 to 2.51 Å (of which 3 N are now 3.08 to 3.16 Å away), and lies 0.4 Å off the site. At a charge of −3, with one unpaired electron and 88% of the atoms' spin on one Ni, it has 4 N at 1.99 to 2.06 Å, where Hf had 7 N at 2.08 to 2.51 Å (of which 3 N are now 3.24 to 3.33 Å away), and lies 0.7 Å off the site. At a charge of −1, with three unpaired electrons and 63% of the atoms' spin on one Ni, it has 4 N at 1.91 to 2.00 Å, where Hf had 7 N at 2.08 to 2.51 Å (of which 3 N are now 3.14 Å away), and lies 0.4 Å off the site. At a charge of 0, with two unpaired electrons and 58% of the atoms' spin on one Ni, it has 4 N at 1.83 to 1.89 Å, where Hf had 7 N at 2.08 to 2.51 Å (of which 3 N are now 3.13 Å away), and lies 0.4 Å off the site. At a charge of −4, it has 4 N at 2.02 to 2.06 Å, where Hf had 7 N at 2.08 to 2.51 Å (of which 3 N are now 3.46 to 3.49 Å away), and lies 0.9 Å off the site, and one N atom has moved 0.8 Å away from the defect's site.", "By these energies the crystal can't form from N₂ at 1000 K and 1 bar (−1.03 eV for N), so the growth that needs the least of that gas is taken, whether or not it is the best.", "At a charge of −1 the defect can capture an electron from the conduction-band bottom, which frees 2.00 eV. The atoms then move, by 1.7 amu^½ Å in mass-weighted distance, and give 0.56 eV to phonons, so the emission peaks at 1.45 eV. Of that relaxation, 0.22 eV is the correction for the cell's size, mostly for the ions' polarisation beyond it. The motion and its forces are only those within the cell. By the forces that set off that motion, the phonons' mean energy is 72 meV. That makes the band 0.47 eV wide at half its height in the cold, and 0.50 eV at 300 K. The classical barrier to capture and the Huang–Rhys factor are too sensitive to the small forces that were left on the initial structure to be given. Any error in HSE06's gap passes into these energies. Stiff modes rule the phonons' mean energy, so a Huang–Rhys factor made from it would be a lower bound. This isn't the light of a transition within Ni's own d or f shells, which wasn't calculated. In our tests in GaN, this method's emission peaks were 0.15 to 0.9 eV too low.", "Where Ni has a partly filled d or f shell, its levels are less sure, since r²SCAN misplaces such a shell. The spin isn't settled, since with one unpaired electron the charge of −1 lies only about 0.10 eV higher than with three. That near the valence-band top, and at so high a charge, (+2/+1) may not lie in the gap at all, given the error of the correction for the cell's size. That near the conduction-band bottom, and at so high a charge, (−3/−4) may not lie in the gap at all, given the error of the correction for the cell's size.", "With the Fermi level less than 0.45 eV below the conduction-band bottom its energy is below zero, so it would form until it had pushed the Fermi level back.", "The size correction reaches 2.0 eV, so the energy at a charge of −4 is less sure. The level (+2/+1) lies inside r²SCAN's own valence band, and would leave the gap if it moved with that edge to HSE06's. The level (+1/0) lies inside r²SCAN's own valence band, and would leave the gap if it moved with that edge to HSE06's. The level (−3/−4) lies inside r²SCAN's own conduction band, and would leave the gap if it moved with that edge to HSE06's. The charge +1 is stable by only 0.08 eV, which is within this method's error, so it may not be stable at all. Its structure at a charge of +2 and +1 isn't described here, and may differ by bonds that are broken or made. Only the nearest neighbours are listed, so longer bonds may be left out. HSE06 often makes so wide a gap too narrow, by a few tenths of an eV or, in the widest, by over 2 eV, so levels may lie further from one edge or both than is given, and one just inside the true gap may be missed. The edges' error also passes into the formation energies of charged states, and of those with a shallow or localised carrier."]}, "run_times": {"this_property": ["Our DFT code, r²SCAN single point, 9 runs: from 6 s (7 atoms, 144 k-points) to 68 s (63 atoms, 1 k-point, spin-polarised) on 4 vCPUs, summing to 5.6 min.", "Our DFT code, HSE06 single point with band energies (7 atoms, 144 k-points, bands at 1 k-point): 23 s on 16 vCPUs (AMD EPYC).", "Our DFT code, r²SCAN single point with band energies (7 atoms, 243 k-points, bands at 4 k-points): 6 s on 4 vCPUs (AMD EPYC).", "Our DFT code, r²SCAN DFPT Γ-point phonons, permittivity and Born charges with their ground state (7 atoms, 144 k-points, further k-points of its own for the field's response): 16 s on 16 vCPUs (AMD EPYC).", "pydefect, finite-size charge corrections, 46 runs: 2 to 3 s each on 4 vCPUs, summing to 1.8 min.", "Its runs, timed or not, include those on the perfect crystal, and any on an element, but not those behind its hull of competing phases."]}}